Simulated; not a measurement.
{"formula": "FeGeS", "space_group": "P2_1/c", "property": "Bader charges", "method": {"name": "r²SCAN, with Bader's analysis of the density", "program": "our DFT code", "known_error": "In our tests on over 100 crystals, our DFT code's and VASP's mean charges of an element differed by 0.01 e in the median, and by about 0.3 e at most, in perchlorates, where our DFT code's match a calculation with all the electrons."}, "notes": ["A Bader charge is not an oxidation state: in a salt it's usually smaller, and in an alloy it also counts how the atoms share the space.", "Our own script averages the atoms' charges, and gives any maximum of the density on a bond between two like atoms of a non-metal or metalloid to those atoms."], "values": {"mean_charges_e": {"Fe": 0.36, "Ge": 0.39, "S": -0.75}, "mean_basin_volumes_Å3": {"Fe": 10.4, "Ge": 14.7, "S": 16.8}}, "structure": {"cell": {"a": 5.644, "b": 5.826, "c": 5.816, "beta": 118.6}, "sites": [["Fe", "4e", 0.2299, 0.0118, 0.4905], ["Ge", "4e", 0.3398, 0.6491, 0.6786], ["S", "4e", 0.1583, 0.1249, 0.8181]], "relaxed_in": "r²SCAN", "starting_structure": "a calculated one from the Alexandria database"}, "ground_state": {"method": "r²SCAN", "program": "our DFT code", "energy_above_hull_meV_per_atom": 185, "magnetic_order": "none"}, "notes_on_the_results": {"notes": ["The remaining notes are on the crystal's structure and ground state.", "At its size, the gap in r²SCAN is typically 20 to 40% too narrow, by our tests, and can be under half the real one."]}, "run_times": {"this_property": ["Our DFT code, r²SCAN single point with Bader charges (12 atoms, 240 k-points): 35 s on 4 vCPUs (AMD EPYC)."]}}